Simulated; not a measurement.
{"material": "MnZn₃ on 3C-SiC(001)", "family": "contacts to silicon carbide", "design": {"semiconductor": "3C-SiC", "face": "(001)", "contact": "MnZn3"}, "method": "Our DFT code. The contact is strained by up to 7% to fit the semiconductor's face, in up to eight orientations. For each, the learned potential PET-MAD searches where the two crystals end and how their outer atoms lie. Cells are ranked by its interface energy plus its energy for straining 1 nm of the contact. The lowest four, of those within 0.4 J/m² of the lowest, are relaxed in r²SCAN with PAW at 480 eV. Each alternates semiconductor and contact, with no vacuum and two interfaces, which are searched separately. Unless the face is polar, its barrier is the mean of the two. The electrostatic potential in the semiconductor's middle places the bulk's HSE06 band edges against r²SCAN's Fermi level, and the result is the mean over the cells. A cell's k-mesh is shifted to leave out the zone's centre and its other high-symmetry points, so that r²SCAN's narrow gap holds the Fermi level back less. VASP supplied the edges' small steps from the k-mesh to the true extrema, and the valence edge's rise by spin–orbit coupling.", "check_against_measurements": {"summary": "This method failed its comparison with measurements on such contacts. Against 8 published barriers of cleanly laid or reacted contacts on bare 6H-SiC, it was 0.39 eV off (root mean square), and 0.18 eV too high on average. Seven more, on oxygen-covered 3C-SiC, were 0.71 eV too low. Over all 15, the difference between two contacts was 0.51 eV off, which is worse than the 0.41 eV of predicting none, and had the right sign in only 12 of 23 pairs that differ by 0.2 eV or more. Most compounds, and interface energies, are unchecked. The calculated gaps are 0.11 to 0.14 eV under the measured ones in Hara's thesis (Kyoto University). So these values are this method's, and aren't known to be a real contact's.", "properties": {}}, "no_result": "2 of its 2 cells gave no result, as their electrons didn't reach self-consistency, their distances or energies were impossible, or their runs were lost.", "run_times": ["structure search with the learned potential PET-MAD, 2 runs (195 to 262 atoms): 870 to 1,225 s each on 16 vCPUs (AMD EPYC, Intel Xeon)."]}